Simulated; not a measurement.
{"formula": "Cs2CuAmCl6", "space_group": "Fm-3m", "property": "relaxed structure and formation energy", "method": {"name": "r²SCAN+rVV10", "program": "dft", "known_error": "On compounds of Pa to Cm in our tests, with or without rVV10, it missed over 50 measured formation enthalpies by 0.07 to 0.08 eV per atom and 147 volumes by 2.2% on average."}, "notes": ["DFT took every step of the relaxation. No distortion of lower symmetry was looked for, except any that an order of spins or orbitals brings, so the crystal may be unstable against one.", "The values with spin–orbit coupling rest on a further run, with no atom moved and the spins started along c. All the others leave it out. With Pa to Cm we haven't tested the coupling's effect on the formation energy against measurement, and it can differ much between functionals and between programs.", "The hull is built from a list of measured and predicted phases of these elements, in the same method. Most of those were relaxed by a learned potential and then loosely by DFT, which in a few left the potential's cell as it was.", "In our tests the cohesive energies of 22 transition metals missed by 0.4 eV per atom on average, and a compound carries its elements' errors in proportion.", "In our tests the cohesive energies of Th to Cm missed by up to 1 eV per atom.", "The density takes Am's mass number as 243.", "The states at the Fermi level are averaged over about 0.1 eV.", "Our list of phases has no other structure of this formula, so none was compared.", "Nearly all the compounds of Am from which the hull is built are copies of like elements' compounds, so a missing competing phase is likelier than usual.", "r²SCAN binds monovalent Cu in halides too weakly against divalent Cu and the metal, by 0.3 to 0.5 eV for each Cu atom in our tests against measurement. So it makes the real CuCl, CuBr and CuI unstable, and halides with less Cu too stable.", "A partly filled 5f shell has several states in r²SCAN, and a calculation can end in one that is up to 0.1 eV per atom above the lowest, with another gap and another ranking of the magnetic orders. In our tests against measurement, r²SCAN bound trivalent americium too weakly, by about 0.8 eV for each Am atom, and tetravalent by 0.4. So it can make americium divalent where it really isn't.", "The moments on americium are the spins alone, without the orbital moment. In trivalent americium, the usual kind, the orbital moment cancels the spin, so americium may really have no moment.", "Americium has no stable isotope, so this crystal is radioactive.", "r²SCAN puts the filled 5f levels of americium too high and the empty ones too low, which can close a gap, and then makes its magnetic order unreliable.", "Without a U, r²SCAN+rVV10 can turn an insulating oxide or halide with moments into a metal.", "r²SCAN+rVV10 can give a metal moments that are too large, or that the real one lacks, and can choose the wrong order."], "caution": "Some of these results are doubtful; see the notes after them.", "structure": {"cell": {"a": 10.426}, "sites": [["Cs", "8c", 0.25, 0.25, 0.25], ["Cu", "4a", 0, 0, 0], ["Am", "4b", 0.5, 0.5, 0.5], ["Cl", "24e", 0.2391, 0, 0]], "relaxed_in": "r²SCAN+rVV10", "before_relaxation": {"source": "a guess, made by putting other elements into another crystal's structure, with its cell estimated from like compounds, by learned potentials and a fit to DFT's volumes", "space_group": "Fm-3m", "cell": {"a": 10.489}, "sites": [["Cs", "8c", 0.25, 0.25, 0.25], ["Cu", "4a", 0, 0, 0], ["Am", "4b", 0.5, 0.5, 0.5], ["Cl", "24e", 0.2448, 0, 0]]}}, "values": {"formation_energy_eV_per_atom": -2.064, "energy_above_hull_meV_per_atom": 11, "cohesive_energy_eV_per_atom": 3.68, "band_gap_eV": 0.0, "states_at_fermi_level_per_eV_per_atom": 0.39, "unenhanced_sommerfeld_coefficient_mJ_per_K2_per_mol_of_atoms": 0.93, "density_g_per_cm3": 4.6, "volume_Å3_per_atom": 28.33, "magnetic_order": "ferromagnetic", "kind_of_order_is_decided_in_this_method": true, "net_moment_μB_per_formula_unit": 6.0, "formation_energy_with_spin_orbit_eV_per_atom": -2.071, "band_gap_with_spin_orbit_eV": 0.0, "states_at_fermi_level_with_spin_orbit_per_eV_per_atom": 0.37, "dimensions_of_bonding": 3, "is_polar": false, "nearest_neighbours_Å": {"Cu–Cl": 2.49, "Am–Cl": 2.72, "Cs–Cl": 3.69}, "neighbours": {"Cs": "12 Cl at 3.69 Å [CsCl₁₂ cuboctahedron]", "Cu": "6 Cl at 2.49 Å [CuCl₆ octahedron]", "Am": "6 Cl at 2.72 Å [AmCl₆ octahedron]", "Cl": "1 Cu at 2.49 Å, 1 Am at 2.72 Å and 4 Cs at 3.69 Å"}, "lowest_mixture_of_other_formulas": [{"formula": "Cs2AmCl5", "space_group": "Pnma", "share_of_atoms": 0.533, "formation_energy_eV_per_atom": -2.434, "structure_is_by_analogy": true}, {"formula": "CsCu2Cl3", "space_group": "P-1", "share_of_atoms": 0.3, "formation_energy_eV_per_atom": -1.24, "structure_is_by_analogy": true}, {"formula": "CsAm2Cl7", "space_group": "Pnma", "share_of_atoms": 0.167, "formation_energy_eV_per_atom": -2.43, "structure_is_by_analogy": true}], "energy_above_that_mixture_meV_per_atom": 11}, "notes_on_the_results": {"notes": ["Through its 6 Cl, Cu shares corners with 6 Am. Through its 6 Cl, Am shares corners with 6 Cu. That count leaves out Cs.", "The formation energy is relative to bcc Cs, fcc Cu, double hcp Am (antiferromagnetic in r²SCAN+rVV10, unlike the real metal) and Cl₂ molecules.", "The CsCu₂Cl₃ in the mixture lies 31 meV per atom below a measured form, which is in space group Cmcm (COD 7246301).", "The relaxed crystal is itself among the listed phases, one built by analogy with a form of Cs₂SmCuCl₆.", "A distortion to a lower symmetry strains the crystal by up to 0.7% and shifts atoms by up to 0.02 Å, which is averaged out in the structure that is given."]}, "run_times": {"relaxation_and_ground_state": ["r²SCAN+rVV10 single point, 11 runs (10 atoms, spin-polarised): from 21 s (3×3×3 k-mesh) to 60 s (256 k-points, light settings) on 4 vCPUs (Intel Xeon), summing to 7.3 min.", "r²SCAN+rVV10 single point, 7 runs (spin-polarised): from 15 s (20 atoms, 49 k-points, light settings) to 2.5 min (40 atoms, 64 k-points, light settings) on 16 vCPUs, summing to 7.4 min.", "r²SCAN+rVV10 relaxation, 5 runs (spin-polarised): from 69 s (10 atoms, 5×5×5 k-mesh, 5 steps) to 5.8 min (20 atoms, 72 k-points, 16 steps) on 16 vCPUs, summing to 13 min.", "r²SCAN+rVV10 single point with band energies, 3 runs (10 atoms, 7×7×7 k-mesh, spin-polarised): from 42 s (bands at 101 k-points) to 56 s (bands at 35 k-points) on 16 vCPUs (Intel Xeon), summing to 2.5 min.", "r²SCAN+rVV10 single point with density of states (10 atoms, 4×4×4 k-mesh, 8×8×8 k-mesh for the density of states, spin-polarised): 37 s on 16 vCPUs (Intel Xeon).", "r²SCAN+rVV10+SOC single point with density of states (10 atoms, 4×4×4 k-mesh, 8×8×8 k-mesh for the density of states): 8.3 min on 16 vCPUs (Intel Xeon).", "Together these used 9.0 vCPU-hours."]}}